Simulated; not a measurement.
{"formula": "EuCd", "space_group": "Pm-3m", "property": "magnetic ordering temperature, exchange couplings and magnons", "method": {"name": "r²SCAN+U (U = 5.4 eV on Eu) linear response, with a classical Monte Carlo", "program": "The DFT code and UppASD 6.0.2"}, "notes": ["These values belong to the calculated collinear order, which may well not be the real one, and another order would have others.", "The spins are turned slightly, with all the electrons free to relax, and the energy is mapped on E = −Σ J e·e over pairs of unit vectors, so a positive J favours parallel spins.", "The model leaves out anisotropy, which can hold a collinear order against a small gain.", "The Curie–Weiss temperature is much rougher than an ordering temperature, and can have the wrong sign where couplings compete.", "A coupling's neighbours are the number of such pairs that an atom of its first site has, on average.", "The remaining notes are on the crystal's structure and ground state.", "r²SCAN puts Eu's filled 4f levels too high, which narrows the gap of a compound of divalent Eu or closes it, and its volume can be 5% too small.", "r²SCAN can choose the wrong magnetic order in a metal."], "caution": "Some of these results are doubtful; see the notes after them.", "values": {"neel_temperature_K": null, "mean_field_temperature_K": null, "curie_weiss_temperature_K": -54, "model_keeps_the_order": false, "magnon_bandwidth_meV": null, "mean_spins_with_what_they_induce_μB": {"Eu": 7.34}, "chief_couplings": [{"pair": "Eu–Eu", "distance_Å": 3.91, "neighbours": 2, "spins": "parallel", "J_meV": -3.41}, {"pair": "Eu–Eu", "distance_Å": 3.91, "neighbours": 4, "spins": "opposed", "J_meV": -2.4}, {"pair": "Eu–Eu", "distance_Å": 5.53, "neighbours": 4, "spins": "parallel", "J_meV": -2.29}, {"pair": "Eu–Eu", "distance_Å": 5.53, "neighbours": 8, "spins": "opposed", "J_meV": -1.52}, {"pair": "Eu–Eu", "distance_Å": 6.77, "neighbours": 8, "spins": "parallel", "J_meV": 3.81}, {"pair": "Eu–Eu", "distance_Å": 7.81, "neighbours": 2, "spins": "parallel", "J_meV": 2.15}, {"pair": "Eu–Eu", "distance_Å": 7.81, "neighbours": 4, "spins": "parallel", "J_meV": 1.36}, {"pair": "Eu–Eu", "distance_Å": 8.74, "neighbours": 8, "spins": "parallel", "J_meV": -0.2}, {"pair": "Eu–Eu", "distance_Å": 8.74, "neighbours": 8, "spins": "opposed", "J_meV": 0.11}, {"pair": "Eu–Eu", "distance_Å": 8.74, "neighbours": 8, "spins": "opposed", "J_meV": -0.06}, {"pair": "Eu–Eu", "distance_Å": 9.57, "neighbours": 8, "spins": "parallel", "J_meV": -0.75}, {"pair": "Eu–Eu", "distance_Å": 9.57, "neighbours": 16, "spins": "opposed", "J_meV": -0.46}, {"pair": "Eu–Eu", "distance_Å": 11.72, "neighbours": 6, "spins": "67% opposed", "J_meV": -0.61}, {"pair": "Eu–Eu", "distance_Å": 11.72, "neighbours": 24, "spins": "67% opposed", "J_meV": -0.04}]}, "measured": ["Measured: Curie-Weiss temperature -3 K (CsCl type, sample with excess rare earth)."], "structure": {"cell": {"a": 3.907}, "sites": [["Eu", "1a", 0, 0, 0], ["Cd", "1b", 0.5, 0.5, 0.5]], "relaxed_in": "r²SCAN", "starting_structure": "a calculated one from the Materials Project"}, "ground_state": {"method": "r²SCAN", "program": "dft", "energy_above_hull_meV_per_atom": 0, "magnetic_order": "antiferromagnetic"}, "notes_on_the_results": {"notes": ["Europium's couplings are weak, so they can be sensitive to the PAW data, to the U, and to the orbitals on which that acts, which here are orthogonalised pseudo-atomic ones.", "In this calculation it is a metal.", "All of one atom's couplings add up to: Eu +52.9 meV. In such a sum each counts as positive where it favours this order. The model fades them out between 12 and 24 Å, and each sum is of the faded ones, though the chief couplings are given whole. Pairs that the crystal's symmetry relates have different couplings in this order, which no Heisenberg model on a rigid lattice would give. One cause may be that the order strains the cell, so that the pairs' lengths differ from those listed by up to 0.12 Å. The couplings are therefore averaged, and then add up to: Eu +65.3 meV. In the model, parallel spins lie 40 meV per spin above this order, with the structure held.", "In the model this order is stable against every small turn, so no spiral, canting or other order lies lower. That is for the averaged couplings. With those that were calculated, a small turn lowers this order's energy markedly, so a canted state or another order may lie lower.", "In a classical Monte Carlo (UppASD) it orders at 218 K, against 252 K in mean field.", "Magnons, by UppASD's linear spin-wave theory without anisotropy: their band is 25 meV wide, and long waves travel at 9.9 km/s in the fastest direction. The long waves' speed in the slowest direction couldn't be settled. The higher magnons would be broadened by the electrons' spin flips.", "Since the couplings that were calculated leave this order far from stable, neither its ordering temperatures nor its magnons count as values.", "The response is on a k-mesh of 1,053 points, with a smearing of 0.1 eV.", "A metal's distant couplings converge slowly. In our test on 142 metals of up to 16 atoms, by the force theorem, a k-mesh 1.5 times as fine, with the couplings faded out by 36 Å, changed the mean-field temperature by a median 1%. It changed those stiffnesses and magnon speeds that we would give as values by a median 3%, and one in ten by over 14%, and it reversed the order's stability against small turns in 9 of the metals.", "The remaining notes are on the crystal's structure and ground state.", "In its magnetic order, a distortion strains the crystal by up to 1.5%, which is averaged out in the structure that is given."]}, "run_times": {"this_property": ["r²SCAN+U single point (4 atoms, 175 k-points, spin-polarised, light settings): 5 s on 4 vCPUs (AMD EPYC).", "r²SCAN+U single point with exchange couplings (4 atoms, 1,053 k-points, spin-polarised): 6.8 min on 8 vCPUs (Intel Xeon).", "UppASD, classical Heisenberg Monte Carlo temperature scan with the model's ground state and spin waves (2 spins and 972 couplings per cell, supercells of some thousands of spins): 7.0 min on 2 vCPUs (Intel Xeon).", "Together these used 69 vCPU-minutes."]}}